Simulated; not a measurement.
{"formula": "Ca2PtCu3Sn4", "space_group": "P-4m2", "property": "Bader charges", "method": {"name": "r²SCAN, with Bader's analysis of the density", "program": "our DFT code", "known_error": "In our tests on over 100 crystals, our DFT code's and VASP's mean charges of an element differed by 0.01 e in the median, and by about 0.3 e at most, in perchlorates, where our DFT code's match a calculation with all the electrons."}, "notes": ["Sites are numbered by element in the order of the structure's list, and are given only where an element's atoms differ by 0.05 e or more.", "A Bader charge is not an oxidation state: in a salt it's usually smaller, and in an alloy it also counts how the atoms share the space.", "Our own script averages the atoms' charges, and gives any maximum of the density on a bond between two like atoms of a non-metal or metalloid to those atoms.", "Electrons between the atoms, as in an electride, count as an atom's unless the density has a maximum there.", "The values leave out spin–orbit coupling."], "structure": {"cell": {"a": 4.482, "c": 10.668}, "sites": [["Ca", "2g", 0, 0.5, 0.2384], ["Pt", "1a", 0, 0, 0], ["Cu", "1b", 0.5, 0.5, 0], ["Cu", "2g", 0, 0.5, 0.6336], ["Sn", "1c", 0.5, 0.5, 0.5], ["Sn", "1d", 0, 0, 0.5], ["Sn", "2g", 0, 0.5, 0.8701]], "relaxed_in": "r²SCAN", "starting_structure": "a calculated one from the Alexandria database"}, "values": {"mean_charges_e": {"Ca": 1.44, "Pt": -1.28, "Cu": -0.41, "Sn": -0.09}, "charges_of_unlike_sites_e": {"Cu1": -0.23, "Cu2": -0.5, "Sn1": -0.17, "Sn2": -0.18, "Sn3": -0.01}, "mean_basin_volumes_Å3": {"Ca": 15.0, "Pt": 26.5, "Cu": 18.3, "Sn": 25.7}}, "ground_state": {"method": "r²SCAN", "program": "our DFT code", "energy_above_hull_meV_per_atom": 62, "magnetic_order": "none"}, "run_times": {"this_property": ["Our DFT code, r²SCAN single point with Bader charges (10 atoms, 384 k-points): 50 s on 4 vCPUs (AMD EPYC)."]}}